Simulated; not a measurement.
{"formula": "CeFe4P12", "space_group": "Im-3", "property": "phonon spectrum", "method": {"name": "harmonic phonons by finite displacements in r²SCAN", "program": "The DFT code for the forces and phonopy 4.13 for the interpolation, with our own scripts for the force constants and sums", "known_error": "In our tests of r²SCAN on insulators without moments, the highest optical frequency at Γ, without any longitudinal shift, was typically 1.3% from the measured one (91 crystals) and the entropy at 298 K 1.2% (62), with nine in ten within about 6 and 4%, but one soft polar mode was 30% too low."}, "notes": ["The force constants are from frozen waves at 3 distinct wavevectors, on a superlattice that is at least 13 Å across.", "The LO–TO splitting is from Born charges and ε∞ found by perturbation theory with r²SCAN.", "The optical frequencies at Γ are without the shift of the longitudinal modes.", "The sums over the modes are given whether or not the crystal survives to each temperature, and leave out anharmonicity and thermal expansion.", "An instability between the calculated wavevectors could be missed, as could a weak one to a uniform strain.", "The Debye temperature is that of a Debye spectrum with the same mean frequency, and can lie far from the usual one, which rests on the sound waves.", "The dispersion's lines are in the reciprocal axes of the conventional cell, and run from Γ up to the wave that doubles the primitive cell. A point with * is interpolated, which is least sure for the lowest branches, and can make a real mode imaginary. At ζ = 0 the longitudinal modes have their shift for that direction.", "The remaining notes are on the crystal's structure and ground state.", "r²SCAN leaves the 4f electron of trivalent Ce at the Fermi level, which can make an insulator a metal. A partly filled 4f shell has several states in r²SCAN, and a calculation can end in one that is up to 0.1 eV per atom above the lowest."], "caution": "Some of these results are doubtful; see the notes after them.", "structure": {"cell": {"a": 7.761}, "sites": [["Ce", "2a", 0, 0, 0], ["Fe", "8c", 0.25, 0.25, 0.25], ["P", "24g", 0, 0.151, 0.3513]], "relaxed_in": "r²SCAN", "starting_structure": "a calculated one from the Materials Project"}, "values": {"has_imaginary_modes": false, "highest_frequency_cm-1": 456, "optical_frequencies_at_gamma_cm-1": [109, 109, 109, 227, 227, 227, 238, 271, 271, 271, 275, 275, 275, 278, 278, 305, 305, 305, 307, 307, 307, 339, 339, 339, 347, 347, 350, 350, 350, 359, 381, 390, 390, 390, 401, 401, 403, 403, 403, 404, 404, 404, 408, 408, 416, 421, 421, 421], "highest_longitudinal_frequency_at_gamma_cm-1": 442, "frequencies_at_zone_boundary_cm-1": {"N": [89, 100, 109, 160, 161, 173, 179, 224, 224, 228, 238, 243, 247, 259, 263, 264, 274, 284, 289, 294, 300, 310, 312, 325, 334, 338, 341, 362, 364, 365, 367, 369, 376, 379, 381, 385, 385, 386, 389, 391, 401, 402, 406, 410, 413, 417, 421, 422, 428, 428, 433], "H": [98, 98, 98, 177, 177, 177, 199, 199, 199, 233, 233, 233, 253, 253, 253, 282, 282, 282, 297, 310, 310, 321, 321, 321, 350, 350, 350, 358, 358, 361, 361, 361, 370, 370, 370, 375, 375, 382, 382, 382, 401, 401, 401, 403, 406, 406, 406, 418, 438, 438, 456]}, "dispersion_cm-1": {"(ζ, 0, 0)": {"ζ = 0": [0, 0, 0, 109, 109, 119, 227, 227, 227, 238, 271, 271, 274, 275, 275, 275, 278, 278, 305, 305, 305, 307, 307, 313, 339, 339, 346, 347, 347, 350, 350, 350, 359, 381, 390, 390, 401, 401, 402, 403, 403, 404, 404, 404, 408, 408, 416, 420, 421, 421, 442], "ζ = 1/2*": [86, 87, 109, 129, 132, 187, 203, 216, 217, 230, 231, 239, 261, 264, 266, 268, 275, 290, 290, 299, 309, 310, 314, 325, 336, 340, 347, 353, 357, 360, 363, 366, 368, 379, 380, 386, 388, 389, 391, 392, 398, 403, 404, 409, 411, 414, 415, 418, 429, 437, 438], "ζ = 1": [98, 98, 98, 177, 177, 177, 199, 199, 199, 233, 233, 233, 253, 253, 253, 282, 282, 282, 297, 310, 310, 321, 321, 321, 350, 350, 350, 358, 358, 361, 361, 361, 370, 370, 370, 375, 375, 382, 382, 382, 401, 401, 401, 403, 406, 406, 406, 418, 438, 438, 456]}, "(ζ, ζ, 0)": {"ζ = 0": [0, 0, 0, 109, 109, 119, 227, 227, 227, 238, 271, 271, 274, 275, 275, 275, 278, 278, 305, 305, 305, 307, 307, 313, 339, 339, 346, 347, 347, 350, 350, 350, 359, 381, 390, 390, 401, 401, 402, 403, 403, 404, 404, 404, 408, 408, 416, 420, 421, 421, 442], "ζ = 1/4*": [71, 76, 99, 116, 119, 145, 214, 219, 228, 230, 246, 251, 259, 267, 268, 282, 282, 289, 293, 302, 303, 309, 310, 323, 330, 336, 340, 352, 355, 357, 363, 365, 367, 381, 383, 383, 393, 394, 394, 397, 399, 407, 408, 412, 415, 415, 417, 420, 421, 423, 438], "ζ = 1/2": [89, 100, 109, 160, 161, 173, 179, 224, 224, 228, 238, 243, 247, 259, 263, 264, 274, 284, 289, 294, 300, 310, 312, 325, 334, 338, 341, 362, 364, 365, 367, 369, 376, 379, 381, 385, 385, 386, 389, 391, 401, 402, 406, 410, 413, 417, 421, 422, 428, 428, 433]}, "(ζ, ζ, ζ)": {"ζ = 0": [0, 0, 0, 109, 109, 119, 227, 227, 227, 238, 271, 271, 274, 275, 275, 275, 278, 278, 305, 305, 305, 307, 307, 313, 339, 339, 346, 347, 347, 350, 350, 350, 359, 381, 390, 390, 401, 401, 402, 403, 403, 404, 404, 404, 408, 408, 416, 420, 421, 421, 442], "ζ = 1/2*": [102, 102, 102, 179, 179, 190, 190, 190, 213, 213, 213, 258, 269, 269, 269, 276, 284, 284, 284, 297, 297, 298, 298, 298, 336, 336, 336, 370, 370, 370, 373, 373, 373, 374, 374, 386, 386, 386, 399, 399, 401, 401, 401, 403, 419, 422, 422, 422, 425, 425, 425], "ζ = 1": [98, 98, 98, 177, 177, 177, 199, 199, 199, 233, 233, 233, 253, 253, 253, 282, 282, 282, 297, 310, 310, 321, 321, 321, 350, 350, 350, 358, 358, 361, 361, 361, 370, 370, 370, 375, 375, 382, 382, 382, 401, 401, 401, 403, 406, 406, 406, 418, 438, 438, 456]}}, "density_of_states": {"bin_width_cm-1": 25, "percent_of_modes": [0, 0, 0, 3, 3, 1, 2, 3, 4, 6, 8, 8, 8, 6, 12, 15, 15, 5, 0]}, "mean_frequency_cm-1": 314, "mean_frequency_by_element_cm-1": {"Ce": 110, "Fe": 308, "P": 333}, "debye_temperature_of_the_mean_frequency_K": 603, "widest_gap_cm-1": 0, "zero_point_energy_meV_per_atom": 58.4, "vibrational_free_energy_meV_per_atom": {"50 K": 58, "100 K": 57, "200 K": 50, "298 K": 35, "600 K": -50, "1000 K": -220}, "vibrational_entropy_J_per_K_mol_atoms": {"50 K": 0.6, "100 K": 3.1, "200 K": 11.2, "298 K": 18.6, "600 K": 34.3, "1000 K": 46.6}, "isochoric_heat_capacity_J_per_K_mol_atoms": {"50 K": 1.5, "100 K": 6.8, "200 K": 16.4, "298 K": 20.4, "600 K": 23.7, "1000 K": 24.5}, "isochoric_specific_heat_at_298_K_J_per_g_K": 0.473, "mean_on_site_force_constant_N_per_m": {"Ce": 121, "Fe": 335, "P": 214}, "rms_displacement_along_one_axis_at_298_K_Å": {"Ce": 0.073, "Fe": 0.048, "P": 0.058}, "rms_displacement_along_one_axis_at_0_K_Å": {"Ce": 0.035, "Fe": 0.033, "P": 0.042}}, "ground_state": {"method": "r²SCAN", "program": "dft", "energy_above_hull_meV_per_atom": 0, "magnetic_order": "none"}, "notes_on_the_results": {"notes": ["Those differ slightly, which adds to the error of any difference between the runs, and can by itself fail a check.", "The zone's boundary is listed only where a wave doubles the cell. The softest mode there has 91% of its kinetic energy on Ce, and moves the atoms mostly across the wavevector. Ce moves furthest.", "The spectrum has no gap wider than 6 cm⁻¹.", "The remaining notes are on the crystal's structure and ground state.", "At its size, the gap in r²SCAN is typically 20 to 40% too narrow, by our tests, and can be under half the real one."]}, "run_times": {"this_property": ["r²SCAN single point (17 atoms, 6×6×6 k-mesh): 39 s on 4 vCPUs (Intel Xeon).", "r²SCAN single point, 24 runs: from 19 s (17 atoms, 6×6×6 k-mesh) to 52 s (34 atoms, 108 k-points) on 16 vCPUs (AMD EPYC), summing to 16 min.", "r²SCAN DFPT permittivity and Born charges with their ground state (17 atoms, 6×6×6 k-mesh, 8×8×8 k-mesh for the field's response in a reduced basis): 3.1 min on 16 vCPUs (Intel Xeon).", "phonopy, phonon spectrum and thermal properties from given force constants (17 atoms): 3 s on 4 vCPUs (AMD EPYC).", "phonopy, phonon density of states from given force constants (17 atoms): 1 s on 4 vCPUs (AMD EPYC).", "phonopy, phonon dispersion from given force constants (17 atoms): 2 s on 4 vCPUs (AMD EPYC).", "Together these used 5.1 vCPU-hours."]}}